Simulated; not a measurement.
{"formula": "Ag2AuZn6", "space_group": "C2/c", "property": "plasma frequency and Fermi velocity", "method": {"name": "r²SCAN", "program": "The DFT code and BoltzTraP2 26.3.1", "known_error": "In our tests on 28 metals, its plasma frequencies missed the measured ones by 13% in the median and were mostly too high, most of all in the magnets Fe and FeSn, at 1.7 and 2.6 times the measured."}, "notes": ["BoltzTraP2 interpolated the bands from 13108 irreducible k-points. The sums over the Fermi surface are at 300 K, without spin–orbit coupling. The plasma frequency is Drude's, unscreened. All electrons are taken to have one mean free path λ, which isn't calculated. Correlations that make electrons heavier are left out."], "structure": {"cell": {"a": 12.584, "b": 9.282, "c": 4.741, "beta": 97.59}, "sites": [["Ag", "8f", 0.1713, 0.1258, 0.0788], ["Au", "4e", 0, 0.3599, 0.25], ["Zn", "8f", 0.0567, 0.1207, 0.5365], ["Zn", "8f", 0.1078, 0.3801, 0.801], ["Zn", "8f", 0.2188, 0.3738, 0.3726]], "relaxed_in": "r²SCAN", "starting_structure": "a calculated one from the Alexandria database"}, "values": {"plasma_frequency_eV": 7.29, "rms_fermi_velocity_1e5_m_per_s": 11.0, "resistivity_times_mean_free_path_1e-16_ohm_m2": 11.0, "lowest_plasma_frequency_eV": 6.64, "highest_plasma_frequency_eV": 7.91, "resistivity_times_mean_free_path_along_best_axis_1e-16_ohm_m2": 10.0, "resistivity_times_mean_free_path_along_worst_axis_1e-16_ohm_m2": 12.8}, "ground_state": {"method": "r²SCAN", "program": "dft", "energy_above_hull_meV_per_atom": 69, "magnetic_order": "none"}, "notes_on_the_results": {"notes": ["The plasma frequency is 7.91 eV along b, 7.27 at 17° from c and 6.64 at 17° from the normal to the bc plane, with a root mean square of 7.29. On their own k-mesh, these sums have 0.26 states per eV and atom at the Fermi level.", "The resistivity times λ is 10.0 × 10⁻¹⁶ Ω m² along b, 10.5 at 18° from c and 12.8 at 18° from the normal to the bc plane, with a harmonic mean of 11.0."]}, "run_times": {"this_property": ["r²SCAN single point with band energies, 31 runs (18 atoms, 175 k-points): from 29 s (bands at 88 k-points) to 2.3 min (bands at 776 k-points) on 16 vCPUs, summing to 49 min.", "BoltzTraP2, band interpolation and Boltzmann transport, 4 runs (18 atoms, 9 bands): from 13 s (237 irreducible k-points) to 26 s (1,688 irreducible k-points) on 4 vCPUs (AMD EPYC), summing to 76 s.", "BoltzTraP2, band interpolation and Boltzmann transport, 2 runs (18 atoms, 9 bands): 56 s (4,657 irreducible k-points) and 6.4 min (13,108 irreducible k-points) on 32 vCPUs (AMD EPYC).", "Together these used 17 vCPU-hours."]}}